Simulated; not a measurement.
{"formula": "MoS2", "space_group": "P-3m1", "property": "electric field gradients and quadrupole couplings", "method": {"name": "r²SCAN+rVV10", "program": "dft", "known_error": "In our tests on 74 crystals, 83 quadrupole couplings of various elements lay typically 10% from the measured ones, and within 25% four times in five, though small ones can be far off."}, "notes": ["The gradients are for atoms at rest. Vzz is the tensor's principal value of largest size. A coupling is the size of eQVzz/h, for the isotope's tabulated quadrupole moment Q (Stone, IAEA, INDC(NDS)-0833, 2021)."], "caution": "Some of these results are doubtful; see the notes after them.", "values": {"sites": {"Mo": {"Vzz_1e21_V_per_m2": -10.3, "asymmetry": 0.0, "isotope": "95Mo", "quadrupole_coupling_size_MHz": 5.49, "highest_NQR_line_MHz": 1.65}, "S": {"Vzz_1e21_V_per_m2": -4.15, "asymmetry": 0.0, "Vzz_axis": "along c", "isotope": "33S", "quadrupole_coupling_size_MHz": 6.96, "highest_NQR_line_MHz": 3.48}}}, "measured": ["Measured on MoS2 (P63/mmc): field gradient asymmetry 0.01 (for Mo, by magic-angle-spinning NMR, on a powder).", "Measured on MoS2 (P63/mmc): quadrupole coupling 3.61 MHz (for Mo, for ⁹⁵Mo, by magic-angle-spinning NMR, on a powder)."], "structure": {"cell": {"a": 3.219, "c": 5.971}, "sites": [["Mo", "1a", 0, 0, 0], ["S", "2d", "1/3", "2/3", 0.259]], "relaxed_in": "r²SCAN+rVV10", "starting_structure": "a calculated one from the Open Quantum Materials Database"}, "ground_state": {"method": "r²SCAN+rVV10", "program": "dft", "energy_above_hull_meV_per_atom": 293, "magnetic_order": "none"}, "notes_on_the_results": {"notes": ["By Löwdin's projections, S's p orbital along the axis of Vzz holds 1.54 electrons, and the two across it 1.40 each on average. These counts move charge from anions to cations, so they compare only between sites with like neighbours, and to about 0.03 electron. In our tests an imbalance of under 0.2 electron followed the gradient poorly.", "At Mo, a coarser mesh of k-points may change the gradient by up to a quarter, or by 0.04 × 10²¹ V/m² where it is small.", "The remaining notes are on the crystal's structure and ground state.", "The crystal lies 293 meV per atom above another structure of this formula, a measured one (COD 1531960) in space group P6_3/mmc."]}, "run_times": {"this_property": ["r²SCAN+rVV10 single point with electric field gradients, 2 runs (3 atoms): 5 s (8,750 k-points) and 11 s (22,800 k-points) on 16 vCPUs (AMD EPYC).", "r²SCAN+rVV10 single point (3 atoms, 4,356 k-points): 15 s on 4 vCPUs (AMD EPYC).", "Together these used 5.3 vCPU-minutes."]}}